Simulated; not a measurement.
{"formula": "GaAlO3", "space_group": "Pna2_1", "property": "point defect", "of": {"defect": "Al vacancy", "site": ["Al", "4a", 0.1888, 0.1576, 0.4093]}, "method": {"name": "r²SCAN supercell at one k-point, searched from several starting structures in PBEsol, corrected for its size, and set against HSE06's band edges", "program": "VASP 6.6.1, with our DFT code for the band edges and the permittivity, and pydefect 0.10.1 for the correction", "known_error": "This sort of defect wasn't checked systematically, but donors' levels deeper than 0.1 eV were 0.4 eV from measured ones on average, and anion vacancies' 0.6 eV, and localised holes were up to 0.8 eV too deep; formation energies were 0.5 eV off for Schottky and Frenkel pairs, nearly all in halides, and a like calculation of neutral oxygen vacancies was 0.8 eV off."}, "notes": ["At a charge of −1 or above, the vacancy's holes can bond the anions around it in many ways. So further starting structures brought those anions together, or moved one towards the empty site. The most promising new structures, if any, were also relaxed in r²SCAN, and count where it finds them clearly lower. A still lower one isn't ruled out.", "The remaining notes are on the crystal's structure and ground state.", "The gap in r²SCAN is typically 20 to 30% too narrow, by our tests."], "caution": "Some of these results are doubtful; see the notes after them.", "structure": {"cell": {"a": 4.94, "b": 8.513, "c": 9.063}, "sites": [["Ga", "4a", 0.1811, 0.1495, 0], ["Ga", "4a", 0.1848, 0.8421, 0.1862], ["Al", "4a", 0.1787, 0.4659, 0.2016], ["Al", "4a", 0.1888, 0.1576, 0.4093], ["O", "4a", 0.0175, 0.6793, 0.0592], ["O", "4a", 0.0301, 0.3359, 0.0597], ["O", "4a", 0.0372, 0.0126, 0.5605], ["O", "4a", 0.1491, 0.8308, 0.8223], ["O", "4a", 0.1511, 0.5073, 0.7909], ["O", "4a", 0.1685, 0.155, 0.7954]], "relaxed_in": "r²SCAN", "starting_structure": "a calculated one from the Materials Project"}, "values": {"host_band_gap_eV": 5.28, "stable_charges": null, "transition_levels": [{"charges": "-1/-2", "above_valence_band_eV": null, "below_conduction_band_eV": null}, {"charges": "-2/-3", "above_valence_band_eV": 3.12, "below_conduction_band_eV": 2.16, "kind": "hole localised at the defect"}], "formation_energy_with_fermi_level_at_valence_band_top_eV": {"+2": 3.06, "+1": 4.18, "-1": null, "-2": null, "-3": null}, "formation_energy_with_fermi_level_in_mid_gap_eV": null, "growth_for_these_energies": {"favours_the_defect": "most", "chemical_potentials_from_elements_at_0_K_eV": {"Al": -6.62}, "in_equilibrium_with": ["the phases into which the crystal would decompose, in its place", "O₂ gas at 1000 K and 1 bar", "solid Al₂O₃ from the Materials Project"]}, "opposite_growth": {"chemical_potentials_from_elements_at_0_K_eV": {"Al": -3.23}, "in_equilibrium_with": ["the phases into which the crystal would decompose, in its place", "solid Al₂O₃ from the Materials Project", "solid Ga₂O₃ from the Materials Project", "solid GaO from our own calculations"], "adds_to_formation_energy_eV": 3.39}, "unpaired_electrons": {"-2": null, "-3": null}}, "ground_state": {"method": "r²SCAN", "program": "our DFT code", "energy_above_hull_meV_per_atom": 30, "magnetic_order": "none"}, "notes_on_the_results": {"notes": ["Charges from +3 to −3 were calculated, in a supercell of 80 atoms whose images lie 9.8 Å apart. There, at one mean-value k-point, away from Γ, VASP relaxed 74 defect structures with PBEsol, and then, with r²SCAN, the best at each charge that the defect held. A relaxation stops, often at its first step in the second functional, once it is predicted to gain under 4 meV more in the first or 8 meV in the second, and that gain is counted. One that runs out of steps may have up to 50 meV left. The size correction (after Kumagai and Oba) uses a static permittivity of 13.6 to 15.5 by axis. Of two sites it is on the one that is lowest at a charge of −3, by 0.10 eV in PBEsol. Its other charges were started only there, and on another site its levels may differ.", "Aligned by the mean electrostatic potential, HSE06's valence-band top lies 0.87 eV below r²SCAN's, and its conduction-band bottom 0.26 eV above r²SCAN's, whose gap is 4.15 eV with the supercell's settings. Unless it is said below, a deep level stays put while those edges move, so its depth changes by that edge's shift.", "At the level (−2/−3) the hole is localised on a single O (one with 2 Al neighbours). Its energy is taken from the orbital that it empties, in the distorted cell with that orbital filled, since r²SCAN would spread it out, and moves with the valence-band top from r²SCAN to HSE06.", "At a charge of −3, its 6 nearest O (at first 1.85 to 2.19 Å away) move about 0.2 Å outwards. At a charge of +1, one O atom nearby moves 1.7 Å, into the empty site, and then has 2 O at 1.49 Å. At a charge of +2, with one unpaired electron and 88% of the atoms' spin on three O, one O atom nearby moves 1.8 Å, into the empty site, and then has 2 O at 1.38 Å. At a charge of −2 the defect has the localised hole. 83% of its orbital is on one O, with 8% on another O nearby. The first O's 2 bonds to Al, of 1.71 to 1.73 Å, lengthen by between 0.11 and 0.15 Å. The angle between those two bonds opens from 138° to 147°.", "These energies put the crystal 30 meV per atom above its competing phases of other formulas, which is within the functional's error, so it is taken as level with them, which narrows the chemical potentials' range or fixes them.", "Where this defect's charge is +2 or +1, an atom has left its site, or a carrier lies some way off, so the defect has no clear centre. The size correction's point charge is then put at whichever of several places, among the defect's parts, makes the correction largest. One point charge describes so extended a defect only roughly, so those energies and their levels are less sure.", "States at a charge of +3, 0 and −1 aren't counted, since this method can't put a further, loosely held hole on the same footing as the trapped first one.", "With the Fermi level at the conduction-band bottom, Ga on Al's site and a distant vacancy of Ga together cost 1.4 eV less, so there this vacancy may turn into such a pair. By this method a hole also traps itself in the perfect crystal, by 1.29 eV, so no more than the rest of its depth binds it to the defect. Whether a charge more positive than −1 is stable isn't known, since that turns on an energy that this method can't give.", "These numbers aren't settled, and are only for information. The charges that came out stable are +2, +1, −2 and −3. Counted from the valence-band top, the runs put the level (+2/+1) at 1.12 eV and the level (+1/−2) at 1.71 eV.", "O₂ is taken as no richer than at 1000 K and 1 bar, and all else is at 0 K. With the Fermi level near enough to the conduction-band bottom its energy is below zero, so it would form until it had pushed the Fermi level back.", "The size correction reaches 2.0 eV, so the energy at a charge of −3 is less sure. Only the nearest neighbours are listed, so longer bonds may be left out. HSE06 often makes so wide a gap too narrow, by a few tenths of an eV or, in the widest, by over 2 eV, so levels may lie further from one edge or both than is given, and one just inside the true gap may be missed. The edges' error also passes into the formation energies of charged states, and of those with a shallow or localised carrier.", "Another form of this crystal is 3 meV per atom lower, so this one may be unstable to a distortion that this supercell can't hold.", "Separate calculations, on this crystal or similar ones, suggest that, at a charge of −1, −2 or −3, the vacancy may have a lower structure than this search found, in which an atom of another element has left its own site for the empty one. So the values that this is estimated to change most aren't given, and others may be off by some tenths of an eV. The other values and notes are for the structures that were found, which may persist behind a barrier that wasn't calculated."]}, "run_times": {"this_property": ["Our DFT code, r²SCAN single point (40 atoms, 24 k-points): 20 s on 4 vCPUs (AMD EPYC).", "Our DFT code, HSE06 single point with band energies (40 atoms, 16 k-points, bands at 1 k-point): 2.2 min on 16 vCPUs (AMD EPYC).", "Our DFT code, r²SCAN single point with band energies (40 atoms, 54 k-points, bands at 4 k-points): 14 s on 16 vCPUs (AMD EPYC).", "Our DFT code, r²SCAN DFPT Γ-point phonons, permittivity and Born charges with their ground state (40 atoms, 24 k-points, further k-points of its own for the field's response): 2.5 min on 16 vCPUs (AMD EPYC).", "pydefect, finite-size charge corrections, 89 runs: 2 to 4 s each on 4 vCPUs, summing to 4.0 min.", "Its runs, timed or not, include those on the perfect crystal, and any on an element, but not those behind its hull of competing phases."]}}